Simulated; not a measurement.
{"formula": "Ag3In2Ga2", "space_group": "C2/m", "property": "relaxed structure and formation energy", "method": {"name": "r²SCAN", "program": "dft", "known_error": "On alloys and other crystals with few anions or none in our tests, it missed measured formation enthalpies by 0.05 eV per atom and volumes by 1.5% on average. Its competing phases and elements may have used any of our builds. Put on one zero, their energies agreed within 0.13 meV per atom in nine of ten, but about one magnetic run in fifty ended in another state."}, "notes": ["A learned potential took the relaxation's first steps, and DFT finished it. No distortion of lower symmetry was looked for, except any that an order of spins or orbitals brings, so the crystal may be unstable against one.", "The hull is built from a list of measured and predicted phases of these elements, in the same method. Most of those were relaxed by a learned potential and then loosely by DFT, which in a few left the potential's cell as it was.", "In our tests the cohesive energies of 22 transition metals missed by 0.4 eV per atom on average, and a compound carries its elements' errors in proportion.", "The states at the Fermi level are averaged over about 0.1 eV.", "A label such as Ag1 counts that element's sites, in the structure's order.", "The formation energy is relative to fcc Ag, tetragonal In and α-Ga.", "Our list of phases has no other structure of this formula, so none was compared."], "values": {"formation_energy_eV_per_atom": 0.018, "energy_above_hull_meV_per_atom": 60, "cohesive_energy_eV_per_atom": 2.71, "band_gap_eV": 0.0, "states_at_fermi_level_per_eV_per_atom": 0.3, "unenhanced_sommerfeld_coefficient_mJ_per_K2_per_mol_of_atoms": 0.7, "density_g_per_cm3": 8.17, "volume_Å3_per_atom": 20.12, "magnetic_order": "none", "dimensions_of_bonding": 3, "is_polar": false, "nearest_neighbours_Å": {"Ga–Ga": 2.61, "Ag–Ga": 2.74, "Ag–In": 2.81}, "neighbours": {"Ag1": "4 In at 2.82 Å, 4 Ga (2 at 2.85 and 2 at 2.97 Å) and 2 Ag at 3.03 Å", "Ag2": "3 Ga (1 at 2.74 and 2 at 2.83 Å), 4 In (1 at 2.81, 2 at 3.04 and 1 at 3.07 Å) and 3 Ag (2 at 2.83 and 1 at 3.03 Å)", "In": "6 Ag at 2.81 to 3.07 Å, 3 Ga (2 at 3.00 and 1 at 3.10 Å) and 1 In at 3.16 Å", "Ga": "1 Ga at 2.61 Å, 5 Ag at 2.74 to 2.97 Å and 3 In (2 at 3.00 and 1 at 3.10 Å)"}, "lowest_mixture_of_other_formulas": [{"formula": "Ag3In", "space_group": "Pmmn", "share_of_atoms": 0.457, "formation_energy_eV_per_atom": -0.054, "structure_is_by_analogy": true}, {"formula": "Ga", "share_of_atoms": 0.286}, {"formula": "AgIn2", "space_group": "Fm-3m", "share_of_atoms": 0.257, "formation_energy_eV_per_atom": -0.066, "structure_is_by_analogy": true}], "energy_above_that_mixture_meV_per_atom": 60}, "structure": {"cell": {"a": 12.663, "b": 4.678, "c": 5.214, "beta": 114.22}, "sites": [["Ag", "2a", 0, 0, 0], ["Ag", "4i", 0.2585, 0, 0.1599], ["In", "4i", 0.3761, 0, 0.7492], ["Ga", "4i", 0.1127, 0, 0.5996]], "relaxed_in": "r²SCAN", "before_relaxation": {"source": "a calculated one from the Alexandria database", "space_group": "C2/m", "cell": {"a": 12.65, "b": 4.842, "c": 5.184, "beta": 112.99}, "sites": [["Ag", "2a", 0, 0, 0], ["Ag", "4i", 0.2592, 0, 0.1591], ["In", "4i", 0.3779, 0, 0.75], ["Ga", "4i", 0.1151, 0, 0.6003]]}}, "notes_on_the_results": {"notes": ["The AgIn₂ in the mixture lies 19 meV per atom below a measured form, which is in space group I4/mcm (COD 1509415).", "No lower state came from starting with parallel spins."]}, "run_times": {"relaxation_and_ground_state": ["The learned potential PET-MAD, first guess at the structure, which DFT may not use (7 atoms): 16 s on 4 vCPUs (AMD EPYC).", "r²SCAN single point, 4 runs (7 atoms): from 8 s (243 k-points, light settings) to 15 s (243 k-points, spin-polarised, light settings) on 4 vCPUs (AMD EPYC), summing to 50 s.", "r²SCAN single point (7 atoms, 768 k-points): 11 s on 16 vCPUs (AMD EPYC).", "r²SCAN relaxation, 2 runs (7 atoms, 6 steps): 11 s (256 k-points) and 27 s (768 k-points) on 16 vCPUs (AMD EPYC).", "r²SCAN single point with band energies (7 atoms, 320 k-points, bands at 468 k-points): 15 s on 16 vCPUs (AMD EPYC).", "Together these used 21 vCPU-minutes."]}}